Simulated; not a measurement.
{"formula": "NbMoRu", "space_group": "P4/nmm", "property": "electric field gradients and quadrupole couplings", "method": {"name": "r²SCAN", "program": "dft", "known_error": "In our tests on 74 crystals, 83 quadrupole couplings of various elements lay typically 10% from the measured ones, and within 25% four times in five, though small ones can be far off."}, "notes": ["The gradients are for atoms at rest. Vzz is the tensor's principal value of largest size. A coupling is the size of eQVzz/h, for the isotope's tabulated quadrupole moment Q (Stone, IAEA, INDC(NDS)-0833, 2021)."], "caution": "Some of these results are doubtful; see the notes after them.", "structure": {"origin_choice": 2, "cell": {"a": 3.164, "c": 9.521}, "sites": [["Nb", "2c", 0.25, 0.25, 0.2402], ["Mo", "2c", 0.25, 0.25, 0.5773], ["Ru", "2c", 0.25, 0.25, 0.9028]], "relaxed_in": "r²SCAN", "starting_structure": "a calculated one from the Alexandria database"}, "values": {"sites": {"Nb": {"Vzz_1e21_V_per_m2": 1.18, "asymmetry": 0.0, "Vzz_axis": "along c", "isotope": "93Nb", "quadrupole_coupling_size_MHz": 9.17, "highest_NQR_line_MHz": 1.53}, "Mo": {"Vzz_1e21_V_per_m2": 2.94, "asymmetry": 0.0, "isotope": "95Mo", "quadrupole_coupling_size_MHz": 1.56, "highest_NQR_line_MHz": 0.469}, "Ru": {"Vzz_1e21_V_per_m2": -1.14, "asymmetry": 0.0, "isotope": "101Ru", "quadrupole_coupling_size_MHz": 12.7, "highest_NQR_line_MHz": 3.8}}}, "ground_state": {"method": "r²SCAN", "program": "dft", "energy_above_hull_meV_per_atom": 107, "magnetic_order": "none"}, "notes_on_the_results": {"notes": ["By Löwdin's projections, Nb's d orbitals hold 4.17 electrons, and dxy + dx²−y² − (dxz + dyz)/2 − dz² is +0.03, with z along the axis of Vzz. These counts move charge from anions to cations, so they compare only between sites with like neighbours, and to about 0.03 electron. A positive imbalance makes Vzz more positive, but uneven p orbitals, which aren't counted, often outweigh it.", "At Mo and Ru, a coarser mesh of k-points may change the gradient by up to a quarter, or by 0.04 × 10²¹ V/m² where it is small."]}, "run_times": {"this_property": ["r²SCAN single point with electric field gradients (6 atoms, 3,888 k-points): 16 s on 16 vCPUs (Intel Xeon).", "r²SCAN single point with electric field gradients (6 atoms, 1,960 k-points): 24 s on 4 vCPUs (Intel Xeon).", "r²SCAN single point (6 atoms, 968 k-points): 27 s on 4 vCPUs (Intel Xeon).", "Together these used 7.7 vCPU-minutes."]}}